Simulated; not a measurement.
{"formula": "TiMnIrSi", "space_group": "F-43m", "property": "Bader charges", "method": {"name": "r²SCAN, with Bader's analysis of the density", "program": "our DFT code", "known_error": "In our tests on over 100 crystals, our DFT code's and VASP's mean charges of an element differed by 0.01 e in the median, and by about 0.3 e at most, in perchlorates, where our DFT code's match a calculation with all the electrons."}, "notes": ["A Bader charge is not an oxidation state: in a salt it's usually smaller, and in an alloy it also counts how the atoms share the space.", "Our own script averages the atoms' charges, and gives any maximum of the density on a bond between two like atoms of a non-metal or metalloid to those atoms.", "The values leave out spin–orbit coupling.", "The remaining notes are on the crystal's structure and ground state.", "In an intermetallic compound, boride, carbide or silicide of a transition metal, the gap in r²SCAN can be too wide as well as too narrow."], "structure": {"cell": {"a": 5.88}, "sites": [["Ti", "4a", 0, 0, 0], ["Mn", "4c", 0.25, 0.25, 0.25], ["Ir", "4d", 0.75, 0.75, 0.75], ["Si", "4b", 0.5, 0.5, 0.5]], "relaxed_in": "r²SCAN", "starting_structure": "a calculated one from the Open Quantum Materials Database"}, "values": {"mean_charges_e": {"Ti": 1.44, "Mn": 0.0, "Ir": -1.81, "Si": 0.37}, "mean_basin_volumes_Å3": {"Ti": 8.4, "Mn": 11.4, "Ir": 19.6, "Si": 11.4}}, "ground_state": {"method": "r²SCAN", "program": "our DFT code", "energy_above_hull_meV_per_atom": 80, "magnetic_order": "none"}, "run_times": {"this_property": ["Our DFT code, r²SCAN single point with Bader charges (4 atoms, 9×9×9 k-mesh): 9 s on 4 vCPUs (AMD EPYC)."]}}